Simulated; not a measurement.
{"step": "Ti(N(CH3)2)2Cl2* → Ti(N(CH3)2)Cl2* + N(CH3)2*", "face": "C54-TiSi₂(131)", "about": "Part of a network of reactions for the thermal atomic layer deposition of TiSi2 on itself. The slab was cut from the crystal at rev-vdW-DF2's lattice (a = 4.805, b = 8.267, c = 8.541 Å), and is 7.5 Å thick, with its lowest 50% of atoms held and Si and Ti outermost. In rev-vdW-DF2 its surface energy is 10% above that of the lowest face that was tried, (111), at chemical potentials midway between those of the film's equilibria with its two neighbouring solids. In rev-vdW-DF2's tests of this slab with Cl, CO and an adatom, a finer k-mesh than the energies' moved an energy of adsorption by up to 0.01 eV (0.8%), a wider cell (where the site was the same) by 0.008 eV (0.5%), and more held layers by 0.01 eV (0.7%), where the percentages are of those energies' mean size. By rev-vdW-DF2's static energies this ending would take up more Si even at the film's Si-poor limit, so a lone fragment here binds to a face that would probably be partly covered. The film is taken to be this form of the crystal, though it may grow in another, or be amorphous.", "method": "Plane-wave PAW DFT in our DFT code. rev-vdW-DF2 made the structures and vibrations, from starts that learned potentials proposed, and r²SCAN+rVV10, optB88-vdW and RPBE are single points on those structures. optB88-vdW is close kin to rev-vdW-DF2, so their agreement shows little, and RPBE has no dispersion, so it binds large fragments too weakly. A star marks what is adsorbed. Each fragment is alone in its cell on a clean face, where a film that grows is crowded and rough. Energies are electronic, with no zero-point energy unless they say so. The slab is Ti24Si48, with its lowest 36 atoms held, in a cell of 1.11 nm² by 25 Å, with a dipole correction. Its k-mesh is 2×2 shifted for structures and 3×3 shifted for energies, which are extrapolated from a Gaussian smearing of 0.2 eV. Each energy had a search for lower electronic states. rev-vdW-DF2's also tested for a magnet, and the other methods have spin only where it found one. Wavenumbers are with the slab held still, so by the reduced mass the stretch of a bond to one of its atoms is too low, by up to about half where that atom is much the lighter. Reactants and products are each at their lowest found, and apart, from runs that aren't among those timed here. For a metal complex that any cycle doses, a whole silane, H2, O2, O3 and N2O, that is only among the forms in which it lands from the gas. Free molecules and solids were relaxed in rev-vdW-DF2 too, in cells and meshes of their own, and each method has one cutoff for them and the slab. Atoms count as bonded within 1.22 times the sum of their covalent radii plus 0.1 Å, and hollows of different stacking aren't told apart.", "search": "The learned potential PET-MAD began 18 scans and 40 guesses with the bonds half made, and refined the lowest, which it also tried at 24 other places. Another learned potential climbed from 32 copies of the lowest tops. DFT tried 4 of the lowest paths, and a lower one may exist. Moves between sites and conformers are taken to be faster than the step. One calculator jumped between all these structures, which is the likely cause of any warning on its trajectory's energy.", "known_errors": ["Against 15 barriers of small molecules on Ru, Rh, Ir and NiAl, derived from measurements (three are those of functionals that match molecular beams, one of them RPBE), the mean absolute error was 0.41 eV (46% of the mean size) in rev-vdW-DF2, 0.50 (55%) in r²SCAN+rVV10, 0.35 (39%) in optB88-vdW and 0.16 (18%) in RPBE. On average rev-vdW-DF2 put the 7 from the gas 0.56 eV (77%) too low, the 5 splittings on the surface 0.29 eV (31%) too low and the 3 recombinations 0.28 eV (22%) too high. In rev-vdW-DF2, 29 differences between them of over 0.2 eV (0.87 on average) were 58% off, and 86% had the right sign. So rev-vdW-DF2 missed our pass mark (0.2 eV and 25%, with differences under 50% off and 85% right in sign). RPBE met it. Trends between faces are barely tested. No measured case had a halogen, a precursor or a large ligand, or was on Mo or a silicide.", "In all 26 whole reactions that were checked against tabulated enthalpies (of metal halides, carbonyls and RuO₄), all four methods put the way from the gaseous precursor to the film too far uphill, by a mean 1.6 to 1.9 eV a molecule (47% to 57% of the mean size). Their spread doesn't show this error, and how it's shared among the steps is unknown.", "A random 162 steps were searched again on PET-MAD alone, about three times as hard and from another seed. In rev-vdW-DF2 its top was over 0.1 eV lower (about 14% of a typical barrier) in 24, and that much higher in 11. Only 10 of the lower ones were converged saddles that lead to the products, and those were at most 0.5 eV lower.", "As a test of the program alone, VASP made r²SCAN+rVV10 single points on the same structures for 1099 steps of smaller fragments without spin. Its barriers differed from our DFT code's by a mean 0.004 eV (0.6% of their mean size), and by at most 0.03."], "outcome": "The top is a saddle that was converged on DFT's forces, with a negative curvature along its mode. DFT relaxations from its two sides gave the structures before and after it. Those could stop at 0.05 eV/Å, so either may be a shelf and no true minimum.", "top_above_the_reactants_eV": {"rev-vdW-DF2": 0.45, "r²SCAN+rVV10": 0.48, "optB88-vdW": 0.45, "RPBE": 0.45, "range": "0.03 eV, 7% of their mean size (0.03 eV without RPBE)"}, "top_above_the_free_molecule_eV": {"rev-vdW-DF2": -2.84, "r²SCAN+rVV10": -3.08, "optB88-vdW": -2.88, "RPBE": -0.46, "range": "2.62 eV, 113% of their mean size (0.24 eV without RPBE)", "signs": "agree"}, "reaction_energy_eV": {"rev-vdW-DF2": -0.84, "r²SCAN+rVV10": -0.79, "optB88-vdW": -0.86, "RPBE": -1.3, "range": "0.51 eV, 54% of their mean size (0.07 eV without RPBE)", "signs": "agree"}, "rates": {"about": "By transition-state theory, at kT/h over the highest in free energy of the top and the two sides, with no tunnelling, diffusion or count of equivalent paths. Where two fragments meet, a constant is per site, and is to be multiplied by both coverages. The adsorbate's atoms vibrate harmonically on a rigid slab, with imaginary modes and those under 50 cm⁻¹ raised to that, which understates the entropy of what is loosely bound.", "°C": [200, 300, 400], "forward": {"rev-vdW-DF2_zero_point_change_to_the_top_eV": -0.01, "rev-vdW-DF2_prefactor_over_the_top_at_300_°C_per_s": "4.6e+12", "log10_rate_constant_per_s": {"rev-vdW-DF2": [8.0, 8.8, 9.4], "r²SCAN+rVV10": [7.7, 8.6, 9.2], "optB88-vdW": [8.0, 8.8, 9.4], "RPBE": [8.0, 8.8, 9.4], "range": [0.3, 0.2, 0.2], "range_without_RPBE": [0.3, 0.2, 0.2]}}, "backward": {"rev-vdW-DF2_zero_point_change_to_the_top_eV": 0.06, "rev-vdW-DF2_prefactor_over_the_top_at_300_°C_per_s": "1.9e+10", "log10_rate_constant_per_s": {"rev-vdW-DF2": [-4.0, -1.5, 0.2], "r²SCAN+rVV10": [-3.7, -1.3, 0.4], "optB88-vdW": [-4.2, -1.8, 0.0], "RPBE": [-8.9, -5.6, -3.3], "range": [5.2, 4.3, 3.7], "range_without_RPBE": [0.5, 0.5, 0.4]}}, "from_the_gas": {"about": "Of an ideal gas that is trapped at every collision, and then either leaves or takes this step, on 15 sites a nm².", "collisions_per_site_and_s_at_10_Pa": [5600.0, 5100.0, 4700.0], "log10_chance_per_collision": {"rev-vdW-DF2": [0.0, 0.0, 0.0], "r²SCAN+rVV10": [0.0, 0.0, 0.0], "optB88-vdW": [0.0, 0.0, 0.0], "RPBE": [-4.6, -5.3, -5.7], "range": [4.6, 5.3, 5.7], "range_without_RPBE": [0.0, 0.0, 0.0]}}}, "in_rev-vdW-DF2": {"apart": {"Ti(N(CH3)2)2Cl2*": "Ti to 3 Si and 2 Ti; N to 1 Ti; C to 1 Ti; N to 1 Si; Cl to 1 Ti", "Ti(N(CH3)2)Cl2*": "Ti to 3 Si and 2 Ti; N to 1 Ti; C to 1 Ti; Cl to 1 Ti", "N(CH3)2*": "N to 1 Ti"}, "along_the_path": {"before": {"eV_against_the_top_on_the_structures_mesh": -0.46, "parting_Ti1–N15_Å": 2.12, "bonded": "Ti to 3 Si and 2 Ti; N to 1 Ti; C to 1 Ti; N to 1 Si; Cl to 1 Ti"}, "top": {"eV_against_the_top_on_the_structures_mesh": 0.0, "parting_Ti1–N15_Å": 2.8, "bonded": "Ti to 3 Si and 2 Ti; N to 1 Ti; C to 1 Ti; N to 1 Si; Cl to 1 Ti"}, "after": {"eV_against_the_top_on_the_structures_mesh": -0.43, "parting_Ti1–N15_Å": 3.69, "bonded": "Ti to 3 Si and 2 Ti; N to 1 Ti; C to 1 Ti; N to 1 Si and 1 Ti; Cl to 1 Ti"}}, "at_the_top": {"bonds_to_the_slab_Å": {"Ti1–Si(s)": [2.56, 2.78, 2.88], "Ti1–Ti(s)": [3.01, 3.24], "N6–Ti(s)": [2.07], "C7–Ti(s)": [2.57], "N15–Si(s)": [1.87], "Cl21–Ti(s)": [2.36]}, "own_bonds_Å": {"Ti1–N6": 2.08, "C2–N6": 1.47, "N6–C7": 1.46, "C11–N15": 1.47, "N15–C16": 1.47, "Ti1–Cl20": 2.31, "Ti1–Cl21": 2.46}, "bader_charge_e": -0.89, "bader_charges_e": {"Ti1": 1.57, "C2": 0.28, "N6": -1.17, "C7": 0.26, "C11": 0.3, "N15": -1.36, "C16": 0.28, "Cl20": -0.62, "Cl21": -0.65}, "work_function_eV": {"clean": 4.38, "with_it": 4.38}, "d_band_centre_of_the_bonded_atoms_when_clean_eV": 0.95, "largest_move_of_a_slab_atom_Å": 0.43, "wavenumbers_cm-1": "171i 73 75 87 94 118 149 156 159 174 184 210 218 239 247 254 265 272 278 298 309 317 347 364 426 487 497 872 897 1013 1036 1051 1069 1089 1103 1112 1114 1199 1205 1365 1379 1381 1402 1406 1410 1419 1424 1430 1437 1452 1482 2716 2869 2890 2900 2926 2947 2953 2960 2977 2984 2993 3012", "structure_Å": "Ti1 0.00 0.00 1.82; C2 2.43 -1.19 2.69; H3 3.49 -1.43 2.49; H4 2.26 -1.12 3.77; H5 1.83 -2.03 2.29; N6 2.07 0.07 2.02; C7 2.80 1.20 2.58; H8 3.83 0.90 2.84; H9 2.88 2.04 1.84; H10 2.30 1.63 3.46; C11 0.33 3.53 2.52; H12 0.49 3.05 3.50; H13 1.30 3.64 2.01; H14 -0.08 4.54 2.68; N15 -0.61 2.73 1.72; C16 -1.89 2.68 2.44; H17 -1.72 2.39 3.49; H18 -2.38 3.67 2.44; H19 -2.57 1.95 1.99; Cl20 -0.19 0.46 4.08; Cl21 -1.09 -2.13 2.38; Si(s) 0.80 -1.14 -0.59; Si(s) -1.85 0.07 -0.39; Si(s) -0.15 1.89 0.11; Ti(s) -1.30 -2.38 0.05; Ti(s) 2.34 0.77 0.09"}}, "doubts": ["Some of these results are doubtful; see the notes after them."], "notes_on_the_results": {"doubts": ["On PET-MAD the molecule broke as it landed in 18 of 112 tries, so it probably also has a faster way to split than this one."]}, "run_times": ["a search for a fragment's poses with the learned potential PET-MAD (93 atoms): 1,150 s on 16 vCPUs (AMD EPYC).", "a search for a step's saddles with the learned potential PET-MAD (93 atoms): 1,309 s on 16 vCPUs (Intel Xeon).", "rev-vdW-DF2 search for a saddle and its ends in our DFT code, with the learned potential PET-MAD choosing the steps, 2 runs (93 atoms): 603 to 780 s each on 16 vCPUs (AMD EPYC, Intel Xeon).", "rev-vdW-DF2 relaxation of a slab in our DFT code (72 atoms): 31 s on 16 vCPUs (AMD EPYC).", "rev-vdW-DF2 single point on a slab in our DFT code, with a search for lower electronic states, 3 runs (72 to 93 atoms): 14 to 344 s each on 16 vCPUs (AMD EPYC).", "r²SCAN+rVV10 single point on a slab in our DFT code, with a search for lower electronic states, 2 runs (72 to 93 atoms): 82 to 104 s each on 16 vCPUs (AMD EPYC).", "optB88-vdW single point on a slab in our DFT code, with a search for lower electronic states, 2 runs (72 to 93 atoms): 31 to 40 s each on 16 vCPUs (AMD EPYC).", "RPBE single point on a slab in our DFT code, with a search for lower electronic states, 2 runs (72 to 93 atoms): 29 to 40 s each on 16 vCPUs (AMD EPYC, Intel Xeon).", "searches for saddles and their ends with a learned potential, and not DFT (93 atoms): 29 s on one shared H100.", "rev-vdW-DF2 force constants of an adsorbate by finite differences in our DFT code, 4 runs (93 atoms): 303 to 915 s each on 16 vCPUs (AMD EPYC, Intel Xeon)."]}